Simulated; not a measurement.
{"formula": "VFe2Pt3", "space_group": "P4/mmm", "property": "magnetic moments under pressure", "method": {"name": "r²SCAN, from cells of slightly less and more volume with the shape and atoms relaxed, at 0 K", "program": "dft", "known_error": "In our tests of r²SCAN on three strongly magnetic metals, the net moment's fall with pressure was within 12% of the measured one in two of them, but three times too small in YFe₂, and in 29 crystals whose d ln m/d ln V was 1 or more, another meta-GGA found no magnetic order in half, and typically differed by a factor of two in the rest."}, "notes": ["The values leave out spin–orbit coupling.", "The remaining notes are on the crystal's structure and ground state.", "r²SCAN puts the magnetic metals Cr, Fe and Co too low in energy beside many of their compounds, so one that has been made can seem unstable, most of all where that element is among its competing phases.", "r²SCAN can give a metal moments that are too large, or that the real one lacks, and can choose the wrong order."], "structure": {"cell": {"a": 2.72, "c": 11.292}, "sites": [["V", "1a", 0, 0, 0], ["Fe", "2g", 0, 0, 0.3349], ["Pt", "1d", 0.5, 0.5, 0.5], ["Pt", "2h", 0.5, 0.5, 0.1656]], "relaxed_in": "r²SCAN", "starting_structure": "a calculated one from the Alexandria database"}, "values": {"log_moment_slope_with_log_volume": 0.43, "hydrostatic_bulk_modulus_GPa": 229}, "ground_state": {"method": "r²SCAN", "program": "dft", "energy_above_hull_meV_per_atom": 45, "magnetic_order": "antiferromagnetic"}, "notes_on_the_results": {"notes": ["With 2% less and more volume (steps of 0.02 in ln V), and the shape and atoms relaxed, in the same magnetic order, the pressure changes by +4.80 and −4.35 GPa, which is a bulk modulus of 229 GPa. Each 1% of volume changes a by 0.32% and c by 0.37%.", "The integral of the spin density's size, which is 1.26 μB per atom, changes by −0.89% when squeezed and by +0.84% when stretched, so d ln m/d ln V is 0.43."]}, "run_times": {"this_property": ["r²SCAN relaxation in a fixed cell, 7 runs (6 atoms, 972 k-points, spin-polarised): from 6 s (1 step) to 34 s (4 steps) on 16 vCPUs, summing to 2.4 min."]}}